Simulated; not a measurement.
{"formula": "PtTe2F", "space_group": "C2/m", "property": "lattice thermal conductivity", "of": {"temperature_K": 600}, "method": {"name": "the phonons' Boltzmann equation with three-phonon, four-phonon and isotope scattering, and wave-like tunnelling between branches, on forces from r²SCAN+rVV10", "program": "The DFT code, phono3py 4.13 and FourPhonon 1.3, with our own scripts for the force constants", "known_error": "In our test of r²SCAN+rVV10 near 300 K on 14 crystals of layers or chains, and none of molecules, it was typically a factor of 1.4 from the measured value, and mostly too high."}, "notes": ["The crystal is taken as perfectly ordered, and any mixing of its elements on one kind of site, as in a solid solution, would usually lower the conductivity, and greatly if their masses differ widely.", "The conductivity is a mean over directions, for the perfect lattice as it is at 0 K, whether or not that survives to this temperature.", "The force constants were fitted to the forces in 178 randomly displaced supercells, with Born charges found by perturbation theory with r²SCAN.", "The strongest bonds set the cubic forces' share, which says little of a loosely held atom.", "The carriers' medians are weighted by the heat that each mode carries, and that of the free path needn't be the product of the other two. These medians follow whichever modes still carry the heat, so more scattering can raise them.", "Branches are counted from the lowest at each wavevector.", "The phonons' mesh has 1,350 wavevectors, and a listed mode's share of the heat is that of all its equivalent wavevectors together. The modes nearest Γ also stand for the longer waves that the mesh misses, so their shares, and those of the lowest frequencies, depend on the mesh.", "Tunnelling between branches is in the conductivity, and is left out of the shares of the heat and of the medians.", "An element's sites are numbered in the order in which the structure lists them.", "Wavevectors q are in the reciprocal axes of the conventional cell.", "The values leave out spin–orbit coupling.", "The remaining notes are on the crystal's structure and ground state.", "The ground state's two gaps alone don't show whether spin–orbit coupling has inverted the bands.", "Without spin–orbit coupling, a narrow gap in r²SCAN+rVV10 of a compound of Sb, Te, Hg or Tl can be too wide as well as too narrow.", "With spin–orbit coupling a gap in r²SCAN+rVV10 is usually too narrow, unless the bands are inverted, so it needn't be nearer the real one than the gap without."], "caution": "Some of these results are doubtful; see the notes after them.", "values": {"conductivity_W_per_m_K": 2.2, "conductivity_by_axis_W_per_m_K": {"a": null, "b": 4.6, "c": null}, "principal_conductivities_W_per_m_K": [null, null, 4.6], "isotopically_pure_conductivity_W_per_m_K": 2.2, "conductivity_in_100_nm_grains_W_per_m_K": 1.8, "frequency_below_which_heat_is_carried_in_100_nm_grains_cm-1": {"50%": 52, "90%": 88}, "percent_of_heat_by_the_lowest_three_branches_in_100_nm_grains": 62, "lattice_thermal_diffusivity_mm2_per_s": 1.2, "isochoric_heat_capacity_MJ_per_m3_K": 1.81, "heat_carriers": {"median_free_path_nm": 12, "median_speed_km_per_s": 2.0, "median_lifetime_ps": 5.5, "percent_of_heat_capacity_that_carries_half_the_heat": 3.2}, "frequency_below_which_heat_is_carried_cm-1": {"50%": 48, "90%": 84}, "percent_of_heat_by_frequency_cm-1": {"0 to 20": 13, "20 to 40": 27, "40 to 60": 27, "60 to 80": 20, "80 to 100": 7, "100 to 120": 1, "120 to 140": 2, "over 140": 3}, "percent_of_heat_by_branch": {"1": 17, "2": 24, "3": 25, "4": 15, "5": 11, "6": 2, "7 to 24": 6}, "modes_that_carry_the_most_heat": [{"branch": 3, "at": "q = (0, 1/15, 0)", "equivalent_wavevectors": 2, "frequency_cm-1": 23, "speed_km_per_s": 4.0, "lifetime_ps": 44, "percent_of_heat": 2.6}, {"branch": 3, "at": "q = (0, 1/15, 1/9)", "equivalent_wavevectors": 4, "frequency_cm-1": 26, "speed_km_per_s": 3.6, "lifetime_ps": 25, "percent_of_heat": 1.9}, {"branch": 3, "at": "q = (1/5, 1/15, 0)", "equivalent_wavevectors": 4, "frequency_cm-1": 26, "speed_km_per_s": 3.5, "lifetime_ps": 15, "percent_of_heat": 1.1}, {"branch": 2, "at": "q = (1/5, 1/15, −1/9)", "equivalent_wavevectors": 4, "frequency_cm-1": 16, "speed_km_per_s": 2.1, "lifetime_ps": 38, "percent_of_heat": 0.9}, {"branch": 3, "at": "q = (1/5, 1/15, 1/9)", "equivalent_wavevectors": 4, "frequency_cm-1": 27, "speed_km_per_s": 3.3, "lifetime_ps": 16, "percent_of_heat": 0.8}, {"branch": 3, "at": "q = (0, 0, 1/9)", "equivalent_wavevectors": 2, "frequency_cm-1": 17, "speed_km_per_s": 3.1, "lifetime_ps": 26, "percent_of_heat": 0.8}, {"branch": 3, "at": "q = (1/5, 0, −1/9)", "equivalent_wavevectors": 2, "frequency_cm-1": 17, "speed_km_per_s": 3.0, "lifetime_ps": 29, "percent_of_heat": 0.8}, {"branch": 2, "at": "q = (0, 1/15, 1/9)", "equivalent_wavevectors": 4, "frequency_cm-1": 16, "speed_km_per_s": 2.1, "lifetime_ps": 28, "percent_of_heat": 0.7}], "heat_capacity_weighted_anharmonic_linewidth_percent_of_frequency": 5.1, "that_linewidth_without_four_phonon_scattering_percent": 2.6, "cubic_forces_at_classical_thermal_displacements_percent_of_harmonic": 25, "four_phonon_percent_of_heat_carrying_phonons_scattering": 14, "tunnelling_percent_of_conductivity": 7}, "structure": {"cell": {"a": 13.099, "b": 3.953, "c": 7.164, "beta": 103.14}, "sites": [["Pt", "2a", 0, 0, 0], ["Pt", "2d", 0, 0.5, 0.5], ["Te", "4i", 0.1018, 0, 0.3736], ["Te", "4i", 0.3902, 0, 0.1065], ["F", "4i", 0.2744, 0, 0.8606]], "relaxed_in": "r²SCAN+rVV10", "starting_structure": "a calculated one from the Alexandria database"}, "ground_state": {"method": "r²SCAN+rVV10", "program": "dft", "energy_above_hull_meV_per_atom": 94, "magnetic_order": "none"}, "notes_on_the_results": {"notes": ["The direction of the lowest principal value lies 4° from the normal to b and c.", "The lowest value by direction isn't settled, since much of it is tunnelling between modes, which this method overestimates across weakly bound layers or chains. So only the highest counts as a value.", "The conductivity would be 21% higher without four-phonon scattering, and 7% lower in the relaxation-time approximation.", "Our own correction for the longest sound waves, which phono3py's mesh samples poorly, gives 6% of the conductivity.", "The grains' walls are taken to scatter every phonon. The conductivity in grains includes 0.15 W/(m K) of tunnelling, which was calculated again with the walls' scattering added to the modes' widths.", "Tunnelling isn't calculated again for the mean values without four-phonon scattering and with one isotope of each element, but is held at 0.15 W/(m K).", "By the fitted force constants, the lowest optical mode at Γ is 44 cm⁻¹, moving the atoms mostly along a, with 52% of its kinetic energy on Pt (35% on Pt2 and 17% on Pt1) and 46% on Te (26% on Te2 and 20% on Te1); and the lowest mode of the waves that double the cell, at the zone-boundary point q = (1, 0, 0), is 7 cm⁻¹, moving the atoms mostly along c, with 54% of its kinetic energy on Te (28% on Te2 and 26% on Te1) and 44% on Pt (23% on Pt1 and 21% on Pt2). Under 40 cm⁻¹ the fit can be off by tens of cm⁻¹, and can hide a weak instability. A mode can be low because its atoms are heavy, so these shares needn't show which atom is held most loosely.", "At 600 K its phonons are strongly damped. Heat then also shifts their frequencies, which is left out, and can change the value by a third or more.", "A separate calculation of its harmonic spectrum, by frozen waves, found no imaginary mode at its own wavevectors."]}, "run_times": {"this_property": ["Drawing of randomly displaced supercells: 1 s on 4 vCPUs (AMD EPYC).", "r²SCAN+rVV10 single point, 182 runs: from 9 s (24 atoms, 3×3×3 k-mesh) to 83 s (40 atoms, 3×3×3 k-mesh) on 16 vCPUs, summing to 84 min.", "r²SCAN DFPT permittivity and Born charges with their ground state (8 atoms, 225 k-points, 675-point k-mesh for the density and further k-points of its own for the field's response): 3.7 min on 16 vCPUs (Intel Xeon).", "phono3py and FourPhonon, phonon Boltzmann transport with three-phonon scattering and randomly sampled four-phonon processes, after a fit of force constants to given forces (8 atoms, 1,350 three-phonon q-points): 4.1 min on 16 vCPUs (AMD EPYC).", "Together these used 25 vCPU-hours."]}}